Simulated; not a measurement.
{"formula": "Y4MgAg2Au", "space_group": "R-3m", "property": "relaxed structure and formation energy", "method": {"name": "r²SCAN", "program": "our DFT code", "known_error": "On alloys and other crystals with few anions or none in our tests, it missed measured formation enthalpies by 0.05 eV per atom and volumes by 1.5% on average. Its competing phases and elements may have used any of our builds. Put on one zero, their energies agreed within 0.13 meV per atom in nine of ten, but about one magnetic run in fifty ended in another state."}, "notes": ["A learned potential took the relaxation's first steps, and DFT finished it. No distortion of lower symmetry was looked for, except any that an order of spins or orbitals brings, so the crystal may be unstable against one.", "The values with spin–orbit coupling rest on a further run, with no atom moved. All the others leave it out. In our tests on six compounds, our DFT code and VASP differed by 0.01 eV per atom on average in the coupling's effect on the formation energy.", "The hull is built from a list of measured and predicted phases of these elements, in the same method. Most of those were relaxed by a learned potential and then loosely by DFT, which in a few left the potential's cell as it was.", "In our tests the cohesive energies of 22 transition metals missed by 0.4 eV per atom on average, and a compound carries its elements' errors in proportion.", "The states at the Fermi level are averaged over about 0.1 eV.", "A label such as Y1 counts that element's sites, in the structure's order.", "The formation energy is relative to hcp Y (ferromagnetic in r²SCAN, unlike the real metal; the moments lower that metal by about 40 meV per Y atom), hcp Mg, fcc Ag and fcc Au.", "Our list of phases has no other structure of this formula, so none was compared."], "values": {"formation_energy_eV_per_atom": -0.421, "energy_above_hull_meV_per_atom": 32, "cohesive_energy_eV_per_atom": 3.84, "band_gap_eV": 0.0, "states_at_fermi_level_per_eV_per_atom": 0.72, "unenhanced_sommerfeld_coefficient_mJ_per_K2_per_mol_of_atoms": 1.7, "density_g_per_cm3": 6.73, "volume_Å3_per_atom": 24.43, "magnetic_order": "none", "formation_energy_with_spin_orbit_eV_per_atom": -0.434, "band_gap_with_spin_orbit_eV": 0.0, "states_at_fermi_level_with_spin_orbit_per_eV_per_atom": 0.72, "dimensions_of_bonding": 3, "is_polar": false, "nearest_neighbours_Å": {"Y–Au": 3.0, "Y–Ag": 3.04, "Y–Mg": 3.23}, "neighbours": {"Y1": "3 Au at 3.12 Å, 1 Mg at 3.32 Å, 4 Ag (3 at 3.32 and 1 at 3.33 Å) and 6 Y (3 at 3.51 and 3 at 3.63 Å)", "Y2": "1 Au at 3.00 Å, 4 Ag (3 at 3.04 and 1 at 3.08 Å), 3 Mg at 3.23 Å and 3 Y at 3.63 Å", "Mg": "8 Y (6 at 3.23 and 2 at 3.32 Å) and 6 Ag at 3.50 Å", "Ag": "8 Y at 3.04 to 3.33 Å and 3 Mg at 3.50 Å", "Au": "8 Y (2 at 3.00 and 6 at 3.12 Å) [cube]"}, "shortest_distances_of_other_pairs_Å": {"Ag–Au": 3.83}, "lowest_mixture_of_other_formulas": [{"formula": "Y2Au", "space_group": "Pnma", "share_of_atoms": 0.375, "formation_energy_eV_per_atom": -0.709, "structure_is_from": "the Materials Project"}, {"formula": "YMgAg", "space_group": "P-62m", "share_of_atoms": 0.375, "formation_energy_eV_per_atom": -0.284, "structure_is_from": "the Materials Project"}, {"formula": "YAg", "space_group": "Pm-3m", "share_of_atoms": 0.25, "formation_energy_eV_per_atom": -0.323, "structure_is_from": "the Materials Project"}], "energy_above_that_mixture_meV_per_atom": 32}, "structure": {"cell": {"a": 5.156, "c": 25.473}, "sites": [["Y", "6c", 0, 0, 0.1302], ["Y", "6c", 0, 0, 0.3821], ["Mg", "3a", 0, 0, 0], ["Ag", "6c", 0, 0, 0.2611], ["Au", "3b", 0, 0, 0.5]], "relaxed_in": "r²SCAN", "before_relaxation": {"source": "a calculated one from the Alexandria database", "space_group": "R-3m", "cell": {"a": 5.171, "c": 25.602}, "sites": [["Y", "6c", 0, 0, 0.1295], ["Y", "6c", 0, 0, 0.3813], ["Mg", "3a", 0, 0, 0], ["Ag", "6c", 0, 0, 0.2606], ["Au", "3b", 0, 0, 0.5]]}}, "notes_on_the_results": {"notes": ["No lower state came from starting with parallel or opposed spins."]}, "run_times": {"relaxation_and_ground_state": ["The learned potential PET-MAD, first guess at the structure, which DFT may not use (8 atoms): 8 s on 4 vCPUs (AMD EPYC).", "Our DFT code, r²SCAN single point, 9 runs (8 atoms): from 8 s (196 k-points, light settings) to 21 s (196 k-points, spin-polarised, light settings) on 4 vCPUs (AMD EPYC), summing to 2.2 min.", "Our DFT code, r²SCAN single point, 2 runs (16 atoms, 98 k-points, spin-polarised, light settings): 7 to 10 s each on 16 vCPUs (AMD EPYC).", "Our DFT code, r²SCAN relaxation (8 atoms, 196 k-points, 5 steps): 18 s on 4 vCPUs (AMD EPYC).", "Our DFT code, r²SCAN single point with band energies (8 atoms, 256 k-points, bands at 150 k-points): 10 s on 16 vCPUs (AMD EPYC).", "Our DFT code, r²SCAN single point with density of states (8 atoms, 108 k-points, 864-point k-mesh for the density of states): 18 s on 4 vCPUs (AMD EPYC).", "Our DFT code, r²SCAN+SOC single point with density of states (8 atoms, 108 k-points, 864-point k-mesh for the density of states): 13 s on 16 vCPUs (AMD EPYC).", "Together these used 22 vCPU-minutes."]}}